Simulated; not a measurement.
{"formula": "C21H12OS2", "space_group": "P2/c", "property": "effective masses", "method": {"name": "r²SCAN+rVV10 without spin–orbit coupling or phonons, as the bare bands' conductivity masses, averaged over each edge's carriers at 300 K", "program": "The DFT code and BoltzTraP2 26.3.1"}, "notes": ["A carrier's mass is the harmonic mean over directions.", "The distance to the next band is the least at one k-point, among the states within 0.1 eV of the edge.", "A density-of-states mass gives the effective density of states at 300 K, and can lie under the conductivity mass where a band isn't parabolic.", "Values are capped at 50 mₑ. A heavier mass is only rough, and the interpolation's noise can make it far too light.", "Coordinates of k are in the reciprocal axes of the conventional cell."], "caution": "Some of these results are doubtful; see the notes after them.", "structure": {"cell": {"a": 16.841, "b": 6.348, "c": 6.853, "beta": 91.31}, "sites": [["C", "2e", 0, 0.1642, 0.25], ["C", "4g", 0.0419, 0.1861, 0.727], ["C", "4g", 0.068, 0.0216, 0.2136], ["C", "4g", 0.1486, 0.0421, 0.172], ["C", "4g", 0.1845, 0.1523, 0.6502], ["C", "4g", 0.2661, 0.1998, 0.6012], ["C", "4g", 0.2865, 0.3917, 0.5134], ["C", "4g", 0.3267, 0.0531, 0.6404], ["C", "4g", 0.3646, 0.436, 0.4673], ["C", "4g", 0.4045, 0.0978, 0.5935], ["C", "4g", 0.4241, 0.2889, 0.507], ["H", "4g", 0.1791, 0.1905, 0.1538], ["H", "4g", 0.2405, 0.506, 0.4775], ["H", "4g", 0.3129, 0.0951, 0.2106], ["H", "4g", 0.3785, 0.4151, 0.8983], ["H", "4g", 0.4504, -0.0175, 0.6261], ["H", "4g", 0.4851, 0.323, 0.4709], ["O", "2e", 0, 0.3561, 0.25], ["S", "4g", 0.1173, 0.3568, 0.6861]], "relaxed_in": "r²SCAN+rVV10", "starting_structure": "a measured one from the Crystallography Open Database"}, "values": {"electron_mass_mₑ": 1.8, "electron_masses_by_direction_mₑ": {"along b": 0.89, "along c": 2.0, "along a": "over 50"}, "electron_density_of_states_mass_mₑ": 2.1, "effective_density_of_conduction_states_at_300_K_per_cm3": 7.4e+19, "conduction_bottom_at": "zone-boundary point k = (0.5, 0.5, 0)", "distance_to_the_next_conduction_band_eV": 0.55, "hole_mass_mₑ": 4.8, "hole_masses_by_direction_mₑ": {"at 16° from [10−1]": 2.9, "at 30° from [101]": 5.4, "along b": 12}, "hole_density_of_states_mass_mₑ": 3.9, "effective_density_of_valence_states_at_300_K_per_cm3": 1.9e+20, "valence_top_at": "zone-boundary point k = (0.5, 0, 0)", "distance_to_the_next_valence_band_eV": 0.22}, "ground_state": {"method": "r²SCAN+rVV10", "program": "dft", "energy_above_hull_meV_per_atom": 214, "magnetic_order": "none"}, "notes_on_the_results": {"notes": ["Electrons, whose edge lies at the zone-boundary point k = (0.5, 0.5, 0): 0.89 mₑ along b, 2.00 along c and 240 along a, with a harmonic mean of 1.84. Their density-of-states mass, with all bands and valleys, is 2.06 mₑ. At the edge's own wavevector, the next band lies 0.76 eV higher. Among the states within 0.1 eV of the edge, that vertical distance falls to about 0.55 eV.", "The gap of these bands, 0.86 eV, is well under HSE06's with spin–orbit coupling, 1.45, so their edges may be other states than the real ones, or have other shapes.", "The remaining notes are on the crystal's structure and ground state.", "Its volume ends 7% smaller than in the measured structure from which it began. The calculation leaves out thermal and zero-point expansion.", "In our tests on crystals of molecules, so narrow a gap in r²SCAN+rVV10 was typically 25 to 40% narrower than HSE06's, which may itself be too narrow."], "on_the_method": {"known_error": "We have no test on crystals of molecules or on bands as narrow as its holes', whose masses depend strongly on the functional, and whose real carriers often hop as small polarons."}}, "run_times": {"this_property": ["r²SCAN+rVV10 single point with band energies, 5 runs (72 atoms, 32 k-points): from 19 s (bands at 28 k-points) to 85 s (bands at 320 k-points) on 16 vCPUs (AMD EPYC), summing to 4.3 min.", "BoltzTraP2, band interpolation and Boltzmann transport (72 atoms, 4 bands, 441 irreducible k-points): 3 s on 4 vCPUs (AMD EPYC).", "Together these used 69 vCPU-minutes."]}}